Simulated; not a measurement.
{"formula": "Li5TlO4", "space_group": "P4_2/nmc", "property": "point defect", "of": {"defect": "interstitial H"}, "method": {"name": "r²SCAN supercell at one k-point, searched from several starting structures in PBEsol, corrected for its size, and set against HSE06's band edges", "program": "VASP 6.6.1, with our DFT code for the band edges and the permittivity, and pydefect 0.10.1 for the correction"}, "notes": ["Charges from +1 to −1 were calculated, in a supercell of 160 atoms whose images lie 9.4 Å apart. There, at one mean-value k-point, away from Γ, VASP relaxed eleven defect structures with PBEsol, and then, with r²SCAN, the best at each charge that the defect held. A relaxation stops, often at its first step in the second functional, once it is predicted to gain under 4 meV more in the first or 8 meV in the second, and that gain is counted. One that runs out of steps may have up to 50 meV left. The size correction (after Kumagai and Oba) uses a static permittivity of 9.1 to 12.4 by axis.", "Only its likeliest places were calculated, so a lower one may have been missed. Only the nearest neighbours are listed, so longer bonds may be left out. In such a compound of Tl, HSE06's gap may be too wide as well as too narrow, and the levels' depths err with it. The edges' error also passes into the formation energies of charged states, and of those with a shallow or localised carrier.", "The remaining notes are on the crystal's structure and ground state.", "The gap in r²SCAN is typically 20 to 30% too narrow, by our tests."], "caution": "Some of these results are doubtful; see the notes after them.", "values": {"host_band_gap_eV": 3.3, "stable_charges": [1, 0], "further_charges_may_be_stable": true, "transition_levels": [{"charges": "+1/0", "above_valence_band_eV": null, "below_conduction_band_eV": null}], "formation_energy_with_fermi_level_at_valence_band_top_eV": {"+1": -1.51, "0": null, "-1": 4.5}, "formation_energy_with_fermi_level_in_mid_gap_eV": 0.14, "growth_for_these_energies": {"favours_the_defect": "most", "chemical_potentials_from_elements_at_0_K_eV": {"H": -1.28}, "in_equilibrium_with": ["solid Li₂O from the Materials Project", "solid Tl₂O from the Materials Project", "solid LiOH from the Materials Project"]}, "unpaired_electrons": {"+1": 0, "0": 1}}, "structure": {"origin_choice": 2, "cell": {"a": 13.197, "c": 4.707}, "sites": [["Li", "2a", 0.75, 0.25, 0.75], ["Li", "2b", 0.75, 0.25, 0.25], ["Li", "4d", 0.25, 0.25, 0.1543], ["Li", "8f", -0.0113, 0.0113, 0.25], ["Li", "8f", 0.1204, 0.8796, 0.25], ["Li", "16h", 0.11, 0.1413, 0.6849], ["Tl", "8g", 0.25, 0.5231, 0.7113], ["O", "8g", 0.25, 0.1338, 0.9117], ["O", "8g", 0.25, 0.6359, 0.0238], ["O", "16h", 0.0101, 0.1143, 0.9699]], "relaxed_in": "r²SCAN", "starting_structure": "a measured one from the Crystallography Open Database"}, "ground_state": {"method": "r²SCAN", "program": "our DFT code", "energy_above_hull_meV_per_atom": 0, "magnetic_order": "none"}, "notes_on_the_results": {"notes": ["Aligned by the mean electrostatic potential, HSE06's valence-band top lies 0.77 eV below r²SCAN's, and its conduction-band bottom 0.30 eV above r²SCAN's, whose gap is 2.24 eV with the supercell's settings. These values leave out spin–orbit coupling, which hardly changes the ground state's gap. Unless it is said below, a deep level stays put while those edges move, so its depth changes by that edge's shift.", "It isn't known whether the defect can turn negative.", "At a charge of +1, it has 1 O at 0.98 Å. At a charge of 0 the defect has the localised electron. 32% of its orbital is on one Tl, with 50% in all on four O nearby. The Tl's 4 bonds to O, of 2.07 to 2.30 Å, lengthen by between 0.10 and 0.17 Å.", "At a charge of −1 it or the atoms near it can rearrange, but the best such structure that was found misses being stable by 0.36 eV where it comes nearest: it has 1 O at 0.96 Å.", "From H₂ gas at 1000 K and 1 bar, whatever else that would form, H⁺ costs −2.08 eV with the Fermi level at the valence-band top.", "The following capture's numbers are only for information, and aren't settled, since the energy of one of its two charges isn't. At a charge of 0 the defect can capture a hole from the valence-band top, which frees 2.35 eV. The atoms then move, by 2.5 amu^½ Å in mass-weighted distance, and give 0.94 eV to phonons, so the emission peaks at 1.40 eV. Of that relaxation, 0.27 eV is the correction for the cell's size, mostly for the ions' polarisation beyond it. The motion and its forces are only those within the cell. By the forces that set off that motion, the phonons' mean energy is 64 meV, and so the Huang–Rhys factor is 15. That makes the band 0.58 eV wide at half its height in the cold, and 0.63 eV at 300 K. The two states' parabolas cross 0.52 eV up, which is the classical barrier to capture without light. Any error in HSE06's gap passes into these energies.", "In r²SCAN the lowest state at a charge of −1 came from the proton's own structure, and lies 1.79 eV below the best from the other starting structures. From +1 to that state the H stays bonded to O, and one Tl–O bond lengthens from 2.30 to 2.67 Å.", "At a charge of 0 the electron is loosely trapped. In our tests such ones came out up to 1.1 eV deeper than in HSE06, so that charge's energy and levels aren't settled.", "These numbers aren't settled, and are only for information. With the Fermi level at the valence-band top, the formation energy came out at 0.84 eV at a charge of 0. A localised carrier's energy is from an orbital of the distorted cell without it, and moves with its band edge from r²SCAN to HSE06. Counted from the valence-band top, the runs put the level (+1/0) at 2.35 eV.", "H₂ and O₂ are taken as no richer than at 1000 K and 1 bar, and all else is at 0 K. Steam and hydrogen's other gaseous compounds are counted only as solids at 0 K, so in a crystal that hydrogen reduces easily the true formation energy is higher. With the Fermi level less than 1.51 eV above the valence-band top its energy is below zero, so it would form until it had pushed the Fermi level back."], "on_the_method": {"known_error": "This sort of defect wasn't checked systematically, but donors' levels deeper than 0.1 eV were 0.4 eV from measured ones on average, and anion vacancies' 0.6 eV; formation energies were 0.5 eV off for Schottky and Frenkel pairs, nearly all in halides, and a like calculation of neutral oxygen vacancies was 0.8 eV off."}}, "run_times": {"this_property": ["Our DFT code, HSE06 single point with band energies (80 atoms, 12 k-points, bands at 2 k-points): 6.7 min on 32 vCPUs (Intel Xeon).", "Our DFT code, r²SCAN single point with band energies (80 atoms, 32 k-points, bands at 4 k-points): 31 s on 16 vCPUs (Intel Xeon).", "Our DFT code, r²SCAN DFPT Γ-point phonons, permittivity and Born charges with their ground state (80 atoms, 16 k-points, further k-points of its own for the field's response): 6.9 min on 16 vCPUs (Intel Xeon).", "pydefect, finite-size charge corrections, 18 runs: 2 to 10 s each on 4 vCPUs, summing to 80 s.", "Its runs, timed or not, include those on the perfect crystal, and any on an element, but not those behind its hull of competing phases."]}}